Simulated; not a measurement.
{"formula": "C6H4Br5Mo2S4", "space_group": "R-3", "property": "electric field gradients and quadrupole couplings", "method": {"name": "r²SCAN+rVV10", "program": "dft", "known_error": "In our tests on 74 crystals, none a known magnet or with a U, 83 quadrupole couplings lay typically 10% from the measured ones, but small ones can be far off, and in four salts with nearly degenerate d orbitals Fe's Mössbauer splittings were mostly 1.6 to 3 times too large."}, "notes": ["The gradients are for atoms at rest. Vzz is the tensor's principal value of largest size. A coupling is the size of eQVzz/h, for the isotope's tabulated quadrupole moment Q (Stone, IAEA, INDC(NDS)-0833, 2021). A site's number counts its element's sites in the structure's order.", "The gradients are those of the magnetic state, whose order, uneven filling of the orbitals or slight distortion can give a site a gradient or an asymmetry that the structure's symmetry forbids. Where it makes a site's atoms differ, the largest is given. An NQR line leaves out the hyperfine field of that order, which would split it.", "Our tests had no ²H. Where water or a CH₃, NH₃ or NH₄ group turns, a measured coupling is an average, and can be far smaller.", "The remaining notes are on the crystal's structure and ground state.", "r²SCAN+rVV10 can choose the wrong magnetic order, or give one to a crystal that really has none."], "caution": "Some of these results are doubtful; see the notes after them.", "values": {"sites": {"Mo": {"Vzz_1e21_V_per_m2": -11.0, "asymmetry": 0.06, "isotope": "95Mo", "quadrupole_coupling_size_MHz": 5.86, "highest_NQR_line_MHz": 1.76}, "C1": {"Vzz_1e21_V_per_m2": 1.32, "asymmetry": 0.81}, "C2": {"Vzz_1e21_V_per_m2": -2.54, "asymmetry": 0.05}, "C3": {"Vzz_1e21_V_per_m2": -2.58, "asymmetry": 0.01}, "H1": {"Vzz_1e21_V_per_m2": 2.86, "asymmetry": 0.07, "isotope": "2H", "quadrupole_coupling_size_MHz": 0.198, "highest_NQR_line_MHz": 0.151}, "H2": {"Vzz_1e21_V_per_m2": 2.88, "asymmetry": 0.06, "isotope": "2H", "quadrupole_coupling_size_MHz": 0.199, "highest_NQR_line_MHz": 0.152}, "S1": {"Vzz_1e21_V_per_m2": 17.7, "asymmetry": 0.62, "isotope": "33S", "quadrupole_coupling_size_MHz": 29.6, "highest_NQR_line_MHz": 15.7}, "S2": {"Vzz_1e21_V_per_m2": 17.7, "asymmetry": 0.64, "isotope": "33S", "quadrupole_coupling_size_MHz": 29.7, "highest_NQR_line_MHz": 15.8}, "Br1": {"Vzz_1e21_V_per_m2": -1.16, "asymmetry": 0.0, "Vzz_axis": "along c", "isotope": "79Br", "quadrupole_coupling_size_MHz": 8.68, "highest_NQR_line_MHz": 4.34}, "Br2": {"Vzz_1e21_V_per_m2": 20.4, "asymmetry": 0.0, "Vzz_axis": "along c", "isotope": "79Br", "quadrupole_coupling_size_MHz": 152, "highest_NQR_line_MHz": 76.0}, "Br3": {"Vzz_1e21_V_per_m2": 19.9, "asymmetry": 0.02, "Vzz_axis": "at 35° to its shortest bond (to Mo)", "isotope": "79Br", "quadrupole_coupling_size_MHz": 149, "highest_NQR_line_MHz": 74.4}, "Br4": {"Vzz_1e21_V_per_m2": 24.0, "asymmetry": 0.08, "Vzz_axis": "towards a neighbouring Mo", "isotope": "79Br", "quadrupole_coupling_size_MHz": 179, "highest_NQR_line_MHz": 89.5}}}, "structure": {"cell": {"a": 16.84, "c": 14.746}, "sites": [["Mo", "18f", 0.0011, 0.0903, 0.4273], ["C", "18f", 0.0329, 0.4867, 0.5011], ["C", "18f", 0.0326, 0.8436, 0.1378], ["C", "18f", 0.0512, 0.7914, 0.193], ["H", "18f", 0.0264, 0.5489, 0.8876], ["H", "18f", 0.0818, 0.9114, 0.1137], ["S", "18f", 0.0198, 0.3925, 0.4424], ["S", "18f", 0.0797, 0.2001, 0.8953], ["Br", "3a", 0, 0, 0], ["Br", "6c", 0, 0, 0.2821], ["Br", "18f", 0.0017, 0.1808, 0.5719], ["Br", "18f", 0.004, 0.2172, 0.3241]], "relaxed_in": "r²SCAN+rVV10", "starting_structure": "a measured one from the Crystallography Open Database"}, "ground_state": {"method": "r²SCAN+rVV10", "program": "dft", "energy_above_hull_meV_per_atom": 238, "magnetic_order": "ferromagnetic", "kind_of_order_is_decided_in_this_method": false}, "notes_on_the_results": {"notes": ["By Löwdin's projections, Br2's p orbital along the axis of Vzz holds 1.62 electrons, and the two across it 1.77 each on average; Br3's p orbital along the axis of Vzz holds 1.62 electrons, and the two across it 1.78 each on average; Br4's p orbital along the axis of Vzz holds 1.70 electrons, and the two across it 1.92 each on average. These counts move charge from anions to cations, so they compare only between sites with like neighbours, and to about 0.03 electron. In our tests such counts followed large changes of a gradient, but not always those of about 10%.", "Where the asymmetry is near 1, Vzz's sign and axis say little.", "The remaining notes are on the crystal's structure and ground state.", "In r²SCAN+rVV10, a gap as narrow as this crystal's is often half the real one, or less."]}, "run_times": {"this_property": ["r²SCAN+rVV10 single point with electric field gradients (63 atoms, 54 k-points, spin-polarised): 3.2 min on 16 vCPUs (Intel Xeon).", "r²SCAN+rVV10 single point (63 atoms, 54 k-points, spin-polarised): 3.0 min on 16 vCPUs (Intel Xeon).", "Together these used 99 vCPU-minutes."]}}